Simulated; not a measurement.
{"formula": "Sc2ZrGa2", "space_group": "P4/mbm", "property": "magnetic moments under pressure", "method": {"name": "r²SCAN, from cells of slightly less and more volume with the shape and atoms relaxed, at 0 K", "program": "dft", "known_error": "In our tests of r²SCAN on three strongly magnetic metals, the net moment's fall with pressure was within 12% of the measured one in two of them, but three times too small in YFe₂, and in 29 crystals whose d ln m/d ln V was 1 or more, another meta-GGA found no magnetic order in half, and typically differed by a factor of two in the rest."}, "notes": ["The remaining notes are on the crystal's structure and ground state.", "r²SCAN can give a metal moments that are too large, or that the real one lacks, and can choose the wrong order."], "structure": {"cell": {"a": 7.562, "c": 3.536}, "sites": [["Sc", "4g", 0.1759, 0.6759, 0], ["Zr", "2b", 0, 0, 0.5], ["Ga", "4h", 0.3762, 0.8762, 0.5]], "relaxed_in": "r²SCAN", "starting_structure": "a calculated one from the Alexandria database"}, "values": {"log_moment_slope_with_log_volume": 1.4, "hydrostatic_bulk_modulus_GPa": 87.4}, "ground_state": {"method": "r²SCAN", "program": "dft", "energy_above_hull_meV_per_atom": 94, "magnetic_order": "ferromagnetic"}, "notes_on_the_results": {"notes": ["With 2% less and more volume (steps of 0.02 in ln V), and the shape and atoms relaxed, in the same magnetic order, the pressure changes by +1.81 and −1.69 GPa, which is a bulk modulus of 87.4 GPa. Each 1% of volume changes a by 0.25% and c by 0.51%.", "The integral of the spin density's size, which is 0.41 μB per atom, changes by −3.04% when squeezed and by +2.56% when stretched, so d ln m/d ln V is 1.40. The net moment changes by −0.052 and +0.043 μB per formula unit."]}, "run_times": {"this_property": ["r²SCAN relaxation in a fixed cell, 7 runs (10 atoms, 448 k-points, spin-polarised): from 16 s (1 step) to 31 s (2 steps) on 16 vCPUs, summing to 2.6 min."]}}